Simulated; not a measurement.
{"formula": "Rb2TcF6", "space_group": "P-3m1", "property": "dielectric response", "method": {"name": "r²SCAN finite displacements for the vibrations and the Born charges, by forces and Berry phases, and HSE06 perturbation theory for the electronic permittivity, at 0 K, in its magnetic order and averaged over that order's domains", "program": "dft", "known_error": "In our tests of this method on magnetic insulators in which HSE06 gave a value, most of them with a U, the electronic permittivity was typically 5% from the measured one (12 crystals, whose mean errors reached 10%), and the static one typically 7% (15, many measured at room temperature, whose mean errors reached 21%), but no tested crystal had a moment on a 4d or 5d metal."}, "notes": ["Perturbation theory here doesn't take r²SCAN with spin, so the electronic permittivity is HSE06's, on the same structure.", "The indices and the reflectance, at normal incidence, hold well below the gap and above the vibrations, and the polarisability is by Clausius and Mossotti's relation. A single permittivity is a mean over directions, and the single index and the reflectance follow from the mean electronic permittivity. The principal indices are listed lowest first, and the birefringence is their spread.", "Tensors have x along a and y in the plane of a and b, and a Born tensor is that of the atom at its site's listed position, with a row for each direction of the field.", "The listed frequencies are harmonic, at Γ and transverse, with each degenerate set given once. Stability away from Γ wasn't calculated.", "The remaining notes are on the crystal's structure and ground state.", "r²SCAN can choose the wrong magnetic order, or give one to a crystal that really has none."], "caution": "The crystal's structure or ground state is in some doubt; see the notes after the results.", "values": {"static_permittivity": 5.96, "electronic_permittivity": 2.24, "ionic_permittivity": 3.71, "refractive_index": 1.5, "principal_refractive_indices": [1.48, 1.505, 1.505], "birefringence": 0.025, "reflectance_below_the_gap": 0.04, "electronic_polarisability_Å3_per_formula_unit": 10.3, "static_permittivity_tensor": [[5.88, 0, 0], [0, 5.88, 0], [0, 0, 6.1]], "electronic_permittivity_tensor": [[2.27, 0, 0], [0, 2.27, 0], [0, 0, 2.19]], "born_charges_e": [{"site": "Rb", "mean": 1.3, "tensor": [[1.32, 0, 0], [0, 1.32, 0], [0, 0, 1.26]]}, {"site": "Tc", "mean": 3.77, "tensor": [[3.88, 0, 0], [0, 3.88, 0], [0, 0, 3.55]]}, {"site": "F", "mean": -1.06, "tensor": [[-1.29, 0.35, 0.49], [0.35, -0.89, -0.28], [0.5, -0.29, -1.01]]}], "infrared_active_frequencies_cm-1": [84, 100, 203, 233, 265, 546, 553], "permittivity_that_each_adds": [1.03, 1.88, 0.0, 0.1, 0.13, 0.18, 0.39], "other_optical_frequencies_cm-1": [75, 81, 82, 94, 219, 228, 238, 510, 596], "highest_polar_longitudinal_frequency_cm-1": 625}, "structure": {"cell": {"a": 5.981, "c": 4.759}, "sites": [["Rb", "2d", "1/3", "2/3", 0.2944], ["Tc", "1a", 0, 0, 0], ["F", "6i", 0.157, 0.843, 0.776]], "relaxed_in": "r²SCAN", "starting_structure": "a measured one from the Crystallography Open Database"}, "ground_state": {"method": "r²SCAN", "program": "dft", "energy_above_hull_meV_per_atom": 0, "magnetic_order": "antiferromagnetic"}, "notes_on_the_results": {"notes": ["Of the 3.71 that the ions add to the mean permittivity, 1.88 comes from the vibration at 100 cm⁻¹ (kinetic energy 55% Rb, 26% F and 19% Tc), 1.03 from that at 84 cm⁻¹ (55% Rb, 23% F and 21% Tc) and 0.39 from that at 553 cm⁻¹ (67% F and 33% Tc). The polar vibrations' mean frequency, weighted by what each adds and taken over inverse squares, is 104 cm⁻¹.", "The lowest optical vibration's kinetic energy is 100% Rb, and the highest one's 100% F.", "The structure's symmetry forbids piezoelectricity.", "For comparison, the crystal was relaxed again and calculated wholly in PBEsol, with a U of 3.5 eV on Tc. Its volume there is 0.6% larger. Its gap on the k-mesh is then 3.61 eV. That gives a mean electronic permittivity of 2.37 and a static one of 7.28, with the lowest vibration at 63 cm⁻¹. That relaxation, and any run in PBEsol with phonons or Berry phases, count in this record's times, but not in its values.", "The remaining notes are on the crystal's structure and ground state.", "Without a U, the gap in r²SCAN of a compound with moments on an open d shell can be several times too narrow."]}, "run_times": {"this_property": ["r²SCAN finite-difference Γ-point phonons with their ground state (18 atoms, 48 k-points, spin-polarised): 2.1 min on 16 vCPUs (AMD EPYC).", "r²SCAN single point with Berry-phase polarisation, 17 runs (18 atoms, 5×5×5 k-mesh, spin-polarised): 9 to 43 s each on 16 vCPUs (AMD EPYC), summing to 8.6 min.", "HSE06 single point (18 atoms, 18 k-points, spin-polarised): 21 s on 16 vCPUs (AMD EPYC).", "HSE06 DFPT permittivity and Born charges with their ground state (18 atoms, 18 k-points, further k-points of its own for the field's response, spin-polarised): 2.1 min on 32 vCPUs (AMD EPYC).", "PBEsol+U single point (18 atoms, 36 k-points, spin-polarised): 11 s on 4 vCPUs (AMD EPYC).", "PBEsol+U single point (18 atoms, 144 k-points, spin-polarised): 11 s on 16 vCPUs (AMD EPYC).", "PBEsol+U relaxation (18 atoms, 36 k-points, spin-polarised, 5 steps): 10 s on 16 vCPUs (AMD EPYC).", "PBEsol+U single point with band energies, 2 runs (18 atoms, 144 k-points, spin-polarised): 16 s (bands at 49 k-points) and 18 s (bands at 83 k-points) on 16 vCPUs (AMD EPYC).", "PBEsol+U DFPT Γ-point phonons, permittivity and Born charges with their ground state (18 atoms, 36 k-points, further k-points of its own for the field's response, spin-polarised): 44 s on 16 vCPUs (AMD EPYC).", "Together these used 4.5 vCPU-hours."]}}